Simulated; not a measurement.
{"formula": "LaPd3Sn2", "space_group": "C2/m", "property": "electric field gradients and quadrupole couplings", "method": {"name": "r²SCAN", "program": "our DFT code", "known_error": "In our tests on 74 crystals, 83 quadrupole couplings of various elements lay typically 10% from the measured ones, and within 25% four times in five, though small ones can be far off."}, "notes": ["The gradients are for atoms at rest. Vzz is the tensor's principal value of largest size. A coupling is the size of eQVzz/h, for the isotope's tabulated quadrupole moment Q (Stone, IAEA, INDC(NDS)-0833, 2021). A site's number counts its element's sites in the structure's order.", "Spin–orbit coupling is left out, which can move the gradients at and beside Sn. In our tests it moved some heavy elements' by next to nothing, and Bi's in Bi₂Se₃ by over half."], "caution": "Some of these results are doubtful; see the notes after them.", "values": {"sites": {"La1": {"Vzz_1e21_V_per_m2": -9.21, "asymmetry": 0.73, "Vzz_axis": "at 47° to its shortest bond (to Pd)", "isotope": "139La", "quadrupole_coupling_size_MHz": 45.9, "highest_NQR_line_MHz": 9.28}, "La2": {"Vzz_1e21_V_per_m2": 3.74, "asymmetry": 0.66, "Vzz_axis": "towards a neighbouring Pd", "isotope": "139La", "quadrupole_coupling_size_MHz": 18.6, "highest_NQR_line_MHz": 3.8}, "Pd1": {"Vzz_1e21_V_per_m2": 0.92, "asymmetry": 0.14, "isotope": "105Pd", "quadrupole_coupling_size_MHz": 14.7, "highest_NQR_line_MHz": 4.4}, "Pd2": {"Vzz_1e21_V_per_m2": -2.74, "asymmetry": 0.52, "isotope": "105Pd", "quadrupole_coupling_size_MHz": 43.8, "highest_NQR_line_MHz": 12.5}, "Pd3": {"Vzz_1e21_V_per_m2": -3.42, "asymmetry": 0.07, "isotope": "105Pd", "quadrupole_coupling_size_MHz": 54.5, "highest_NQR_line_MHz": 16.3}, "Pd4": {"Vzz_1e21_V_per_m2": -4.23, "asymmetry": 0.56, "isotope": "105Pd", "quadrupole_coupling_size_MHz": 67.6, "highest_NQR_line_MHz": 19.2}, "Pd5": {"Vzz_1e21_V_per_m2": -4.51, "asymmetry": 0.09, "isotope": "105Pd", "quadrupole_coupling_size_MHz": 72.0, "highest_NQR_line_MHz": 21.6}, "Sn1": {"Vzz_1e21_V_per_m2": -3.33, "asymmetry": 0.34}, "Sn2": {"Vzz_1e21_V_per_m2": 2.56, "asymmetry": 0.29}, "Sn3": {"Vzz_1e21_V_per_m2": 5.13, "asymmetry": 0.56}}}, "structure": {"cell": {"a": 17.582, "b": 4.351, "c": 10.519, "beta": 108.14}, "sites": [["La", "2a", 0, 0, 0], ["La", "4i", 0.1565, 0, 0.6977], ["Pd", "2d", 0, 0.5, 0.5], ["Pd", "4i", 0.0446, 0, 0.3392], ["Pd", "4i", 0.2146, 0, 0.3881], ["Pd", "4i", 0.3221, 0, 0.0347], ["Pd", "4i", 0.3808, 0, 0.8105], ["Sn", "4i", 0.1985, 0, 0.1273], ["Sn", "4i", 0.3606, 0, 0.5505], ["Sn", "4i", 0.4652, 0, 0.2235]], "relaxed_in": "r²SCAN", "starting_structure": "a calculated one from the Alexandria database"}, "ground_state": {"method": "r²SCAN", "program": "our DFT code", "energy_above_hull_meV_per_atom": 35, "magnetic_order": "none"}, "notes_on_the_results": {"notes": ["The gradient at Pd1, Pd2, Pd3, Pd4 and Pd5 is what is left of large parts that cancel. In our repeats of gradients over 0.3 × 10²¹ V/m² that passed our other checks, our DFT code's and VASP's sizes differed by over a quarter at 3 of 36 sites of Pd and 12 of 55 of Pt.", "At Pd1, Pd2, Pd3, Pd4, Pd5, Sn1, Sn2 and Sn3, a coarser mesh of k-points may change the gradient by up to a quarter, or by 0.04 × 10²¹ V/m² where it is small.", "The remaining notes are on the crystal's structure and ground state.", "The crystal lies 35 meV per atom above another structure of this formula, one built by analogy with a form of CePd₃In₂, in space group Pnma."]}, "run_times": {"this_property": ["Our DFT code, r²SCAN single point with electric field gradients, 2 runs (18 atoms): 38 s (288 k-points) and 55 s (480 k-points) on 16 vCPUs (AMD EPYC)."]}}